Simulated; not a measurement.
{"material": "amorphous Ge₂₅Se₇₅", "family": "chalcogenide glasses", "design": {"Ge": 25, "As": 0, "Sb": 0, "Si": 0, "Ga": 0, "chalcogens": {"Se": 100}}, "nominal_atomic_percent": {"Ge": 25, "Se": 75.0}, "method": "A learned potential (a NEP fitted to r²SCAN-D3) cooled 16 melts of about 400 atoms from 1400 K at 0.5 K/ps in LAMMPS. The melts were cooled under 0.1 GPa, which was then released. The densities and neighbours are the potential's, at 300 K, over the 16 that stayed amorphous. The mean coordination counts an atom's neighbours, which lie within 1.18 times the sum of the covalent radii. The neighbours are counted in the same way. The rest are means over small cells, which the potential quenched faster. r²SCAN-D3 in the DFT code relaxed the atoms without spin, in a cell whose volume the potential had set, and HSE06 was run on the result. A gap lies between a cell's highest filled and lowest empty levels at Γ. The gap without tail states leaves about four orbitals per hundred atoms out of each band. The formation energy is from the elements' crystals, with no correction. The quench is many orders of magnitude faster than any real melt's, and the glass has no hydrogen or pores, so a deposited film may be denser or lighter. This composition may crystallise or unmix when it is really melted. In tests r²SCAN-D3 lowered the potential's resting cells by 20 to 75 meV/atom, so the potential's structures are approximate.", "check_against_measurements": {"summary": "This method's density was compared with 44 bulk chalcogenide glasses. It was 5% low on average and 12% low at worst, and a change between any two was off by 4.4% (root mean square). Between like glasses of one series it did no better than keeping the volume of an atom constant. The error follows the composition, for a reason that is unchecked. Ge–As–Se glasses with at most 25% Ge and at least 60% Se were 6 to 10% too light and GeS₂ 12%, while selenides with 33 to 40% Ge were within 2%, glasses with Ga within about 3%, and tellurides 0 to 5% too light. The number density is the same quantity over the known mean mass, so it has the same errors. No deposited film was compared, and nor was any gap, formation energy or coordination number.", "properties": {"density": {"bar": "met", "least_change_taken_as_resolved": "13%"}, "number density": {"bar": "met", "least_change_taken_as_resolved": "13%"}}}, "density_g_per_cm3": {"mean": 3.883, "standard_error": 0.012}, "atoms_per_nm3": {"mean": 30.215, "standard_error": 0.094}, "mean_coordination": {"mean": 2.503, "standard_error": 0.001}, "formation_energy_ev_per_atom": {"mean": -0.126, "standard_error": 0.003}, "r2scan_gap_ev": {"mean": 1.044, "standard_error": 0.089}, "r2scan_gap_without_tail_states_ev": {"mean": 1.656, "standard_error": 0.076}, "hse06_gap_ev": {"mean": 1.55, "standard_error": 0.106}, "hse06_gap_without_tail_states_ev": {"mean": 2.252, "standard_error": 0.088}, "each_glass_density_g_per_cm3": [3.917, 3.901, 3.944, 3.865, 3.919, 3.908, 3.879, 3.881, 3.916, 3.789, 3.941, 3.848, 3.8, 3.849, 3.834, 3.934], "neighbours": {"Ge": {"Se": {"number": 4.0, "distance_angstrom": 2.389}}, "Se": {"Ge": {"number": 1.333, "distance_angstrom": 2.389}, "Se": {"number": 0.67, "distance_angstrom": 2.367}}}, "small_cells": {"asked": 6, "relaxed": 6, "with_hse06": 6, "whose_relaxation_ended_early": 0, "with_crystalline_order": 0}, "run_times": ["a learned potential's quench at 0.5 K/ps in LAMMPS, 4 melts to a run, 4 runs (400 atoms): 4,093 to 7,153 s each on 4 vCPUs (AMD EPYC, Intel Xeon).", "a learned potential's quench of 6 small cells in LAMMPS (80 atoms): 276 s on 4 vCPUs (AMD EPYC).", "r²SCAN-D3 relaxation, 6 runs (80 atoms): 290 to 515 s each on 16 vCPUs (AMD EPYC, Intel Xeon).", "r²SCAN-D3 single point, 6 runs (80 atoms): 8 to 27 s each on 16 vCPUs (AMD EPYC, Intel Xeon).", "HSE06 single point, 6 runs (80 atoms): 31 to 88 s each on 16 vCPUs (AMD EPYC, Intel Xeon)."]}